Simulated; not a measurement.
{"formula": "Hf6MnIn2", "space_group": "P-62m", "property": "magnetic ground state among collinear orders", "method": {"name": "r²SCAN", "program": "dft", "known_error": "On metals of V to Ni other than oxides and halides in our tests, it told rightly whether a magnet has a net moment or is an antiferromagnet in 82 of 96, made strong magnets' net moments 14% too large on average, and gave moments to 13 of 22 that have no magnetic order. Its competing phases and elements may have used any of our builds. Put on one zero, their energies agreed within 0.13 meV per atom in nine of ten, but about one magnetic run in fifty ended in another state."}, "notes": ["The moments are spins alone, and a site's is that within a sphere whose radius is about 0.4 of its atom's shortest bond.", "A label such as Hf1 counts that element's sites, in the structure's order.", "The values with spin–orbit coupling rest on a further run, with no atom moved and the spins started along c. All the others leave it out.", "Plain r²SCAN's moments in the antiferromagnetic metals that we tested were about right where the measured ones are large, but 1 to 2 μB too high where those are about 2 μB or less. Plain r²SCAN also gives moments, small or large, to many metals that have no magnetic order."], "caution": "Some of these results are doubtful; see the notes after them.", "values": {"magnetic_order": "antiferromagnetic", "kind_of_order_is_decided_in_this_method": true, "net_moment_μB_per_formula_unit": 0.0, "site_moments_μB": {"Hf1": [0.34, -0.34, 0.22, -0.22], "Mn": [2.44, -2.44]}, "with_spin_orbit": {"sizes_of_spin_moments_μB": {"Hf": {"from": 0.0, "to": 0.35}, "Mn": 2.44}}, "without_it_on_the_same_k_points": {"sizes_of_spin_moments_μB": {"Hf": {"from": 0.0, "to": 0.36}, "Mn": 2.44}}, "list_of_orders": [{"order": "the ground state's order (spins opposed in all of the Mn–Mn pairs at 3.37 Å and 2/3 at 8.05 Å)", "energy_meV_per_magnetic_atom": -33}, {"order": "spins opposed in half of the Mn–Mn pairs at 3.37 Å and 2/3 at 8.05 Å (1.8 μB on Mn)", "energy_meV_per_magnetic_atom": -24}, {"order": "spins opposed in half of the Mn–Mn pairs at 3.37 Å and 1/3 at 8.05 Å (1.8 μB on Mn)", "energy_meV_per_magnetic_atom": -19.7}, {"order": "spins opposed in half of the Mn–Mn pairs at 3.37 Å and none at 8.05 Å (1.7 μB on Mn)", "energy_meV_per_magnetic_atom": -18.7}, {"order": "parallel spins on Mn (1.7 μB on Mn)", "energy_meV_per_magnetic_atom": 0}]}, "structure": {"cell": {"a": 8.083, "c": 3.362}, "sites": [["Hf", "3f", 0.3701, 0, 0], ["Hf", "3g", 0.7474, 0, 0.5], ["Mn", "1a", 0, 0, 0], ["In", "2d", "1/3", "2/3", 0.5]], "relaxed_in": "r²SCAN", "starting_structure": "a calculated one from the Alexandria database"}, "ground_state": {"method": "r²SCAN", "program": "dft", "energy_above_hull_meV_per_atom": 26}, "notes_on_the_results": {"notes": ["By their coarse meshes of k-points, the list's energies can be several meV off.", "Spins are opposed in all of the Mn–Mn pairs at 3.36 Å. The spins form alternating (101) layers, 3.0 Å apart.", "This is the lowest state found from 13 collinear starts. The list's distances and energies, per Mn, are from rougher runs with fewer k-points, on the structure relaxed from parallel spins. With the two compared states relaxed and with the full k-points, this state lies 65 meV per Mn below the state whose large Mn spins are parallel. The list leaves out further states, from −5.9 up."]}}